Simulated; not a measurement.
{"formula": "C9H17NO4", "space_group": "P2_1", "property": "refractive index and optical absorption", "method": {"name": "r²SCAN+rVV10 by independent particles, moved to HSE06's gap, without excitons, local fields, phonons or spin–orbit coupling", "program": "dft", "known_error": "In our tests on three crystals of molecules or rare-gas atoms the refractive index was 6 to 9% too high, partly because their relaxed cells are denser than the measured ones."}, "notes": ["The onsets rest on HSE06's gap, which is too narrow in such crystals, and leave out excitons, which lower a real edge and so take back much of that error, or reverse it. In our two tests, that gap lay 0.3 and 0.4 eV above the measured edge of absorption.", "Coordinates of k are in the reciprocal axes of the conventional cell.", "The remaining notes are on the crystal's structure and ground state.", "In a crystal of molecules, the gap in r²SCAN+rVV10 was typically 35 to 45% narrower than by G₀W₀ in our tests."], "structure": {"cell": {"a": 6.91, "b": 6.718, "c": 10.799, "beta": 108.49}, "sites": [["C", "2a", 0.0069, 0, 0.1744], ["C", "2a", 0.0433, 0.7057, 0.8896], ["C", "2a", 0.101, 0.3138, 0.6631], ["C", "2a", 0.1752, 0.341, 0.5455], ["C", "2a", 0.1947, 0.8007, 0.8274], ["C", "2a", 0.2627, 0.6211, 0.7638], ["C", "2a", 0.3496, 0.6588, 0.6534], ["C", "2a", 0.3617, 0.9151, 0.9279], ["C", "2a", 0.3687, 0.4655, 0.5833], ["H", "2a", 0.0444, 0.7335, 0.3658], ["H", "2a", 0.0748, 0.3828, 0.8931], ["H", "2a", 0.1162, 0.6898, 0.9948], ["H", "2a", 0.0585, 0.4195, 0.4678], ["H", "2a", 0.0932, 0.2969, 0.1272], ["H", "2a", 0.1038, 0.1153, 0.415], ["H", "2a", 0.1129, 0.9028, 0.749], ["H", "2a", 0.1697, 0.9658, 0.2073], ["H", "2a", 0.2143, 0.2256, 0.7376], ["H", "2a", 0.2488, 0.7612, 0.5823], ["H", "2a", 0.2903, 1.0265, 0.9738], ["H", "2a", 0.3747, 0.5331, 0.84], ["H", "2a", 0.4453, 0.8113, 1.0048], ["H", "2a", 0.4276, 0.3302, 0.3626], ["H", "2a", 0.4656, 0.4274, 0.1828], ["H", "2a", 0.4916, 0.3763, 0.6504], ["H", "2a", 0.447, 0.0705, 0.5114], ["O", "2a", 0.2151, 0.1527, 0.4986], ["O", "2a", 0.4158, 0.5091, 0.4671], ["O", "2a", 0.4533, 0.2458, 0.2942], ["O", "2a", 0.4954, 1.0205, 0.875], ["N", "2a", 0.0709, 0.5086, 0.7138]], "relaxed_in": "r²SCAN+rVV10", "starting_structure": "a measured one from the Crystallography Open Database"}, "values": {"refractive_index_at_long_wavelengths": 1.59, "electronic_permittivity": 2.53, "refractive_index_at_589_nm": 1.6, "birefringence_at_long_wavelengths": 0.007, "birefringence_at_589_nm": 0.007, "abbe_number": 73, "onset_of_direct_absorption_at_1_per_μm_eV": 7.04, "onset_above_band_gap_eV": 0.24, "onset_of_direct_absorption_at_10_per_μm_eV": 7.25, "direct_absorption_at_589_nm_per_μm": 0, "efficiency_of_an_ideal_solar_cell_0.5_μm_thick_by_direct_absorption_percent": 0.0}, "ground_state": {"method": "r²SCAN+rVV10", "program": "dft", "energy_above_hull_meV_per_atom": 156, "magnetic_order": "none"}, "notes_on_the_results": {"notes": ["Every transition is moved up by 1.21 eV, which makes the least direct gap 6.81 eV, as in HSE06. That is also its band gap.", "The transition across r²SCAN+rVV10's least direct gap, at the zone-boundary point k = (0.5, 0, −0.5), is weak: its Kane energy 2|p|²/m is 0.05 eV, as a mean over polarisations. The first transition at that point whose mean Kane energy is 1 eV or more lies 2.43 eV higher.", "Some polarisation reaches 1 per μm at 7.00 eV, and at 7.11 eV all of them do, a spread of 0.10 eV. The first polarisation lies nearly perpendicular to the bc plane and the last at 35° from a, 50° apart.", "The remaining notes are on the crystal's structure and ground state.", "Its volume ends 7% smaller than in the measured structure from which it began. The calculation leaves out thermal and zero-point expansion."]}, "run_times": {"this_property": ["HSE06 single point with band energies (62 atoms, 12 k-points, bands at 6 k-points): 31 s on 16 vCPUs (Intel Xeon).", "r²SCAN+rVV10 single point with independent-particle optics (62 atoms, 36 k-points, 219 bands, k·p interpolation between the k-points): 27 s on 16 vCPUs (AMD EPYC).", "r²SCAN+rVV10 single point with independent-particle optics (62 atoms, 36 k-points, 1 k-point for the optics, 98 empty bands): 25 s on 16 vCPUs (AMD EPYC).", "Together these used 22 vCPU-minutes."]}}